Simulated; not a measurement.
{"material": "amorphous La₂O₃", "defect": "Be in place of La", "method": "These results are calculated by density functional theory, in the hybrid HSE06 unless a key names another functional. The film is modelled by 6 periodic cells, with no surface, which were chosen from 9 for a low energy and a wide gap. First the learned potential PET-MAD-S 1.6 quenched them from the melt at about 400 K/ps, with springs to keep hot anions from pairing. r²SCAN then aged each by keeping whichever of over 100 local disturbances lowered it, and r²SCAN+rVV10 relaxed it to zero stress. Plain r²SCAN then relaxed its atoms once more. Each site is a random La atom of a cell. The film only relaxes about the defect, and isn't melted or annealed with it, so an impurity that was there during growth may be bonded otherwise. Our plane-wave PAW DFT code relaxed each charge at fixed volume and spin, first in r²SCAN (500 eV) from distorted starts and from the neighbouring charges' structures, and then in HSE06 (450 eV) from the best of those, at Γ. Spin–orbit coupling and zero-point motion are left out. Charged cells have Kumagai and Oba's correction, and vertical levels that of Gake et al., both in our own code, with the film's dielectric constants from perturbation theory in r²SCAN, at Γ in one to three of its cells.", "known_error": "In our tests, mostly on vacancies, H and main-group guests in oxides and nitrides, a site's thermodynamic level in HSE06 moved by 0.05 eV in VASP at the same structures (root mean square), by 0.2 in a cell four times as large, and by 0.2 with 60% more starts, which moved a mean of six sites by 0.1. Most hardly moved, and a few by 1 eV or more. Those starts moved HSE06's vertical levels by 0.4 eV, and formation energies in both HSE06 and r²SCAN by 0.2, apart from two sites in Si₃N₄. Where we compared them, HSE06's gaps of such cells lay from about 1.5 eV under measured ones (SiO₂ and AlN) to about 1 over (Nb₂O₅), so whether a level near an edge is in a real film's gap isn't settled.", "check_against_measurements": "In HSE06, eleven vertical levels in amorphous oxides were 0.9 eV from measured absorption, photoemission and detrapping energies (root mean square), which misses our bar of 0.6, though an absorption also has the attraction that these leave out. The error in a change was 1.2 eV, against 2.1 for predicting none. HSE06's thermodynamic levels in two silicate glasses failed against redox potentials in melts: under 80% of pairs were in order, and changes were worse than predicting none. A melt compensates each charge and these cells don't, and the errors follow the defect's charge, by about 1 eV for each unit.", "definitions": "A level is the Fermi level at which two relaxed charges are equal in energy, whatever barrier lies between them. A vertical level keeps the atoms of its first charge, and has no attraction between electron and hole. Each method's edges are its own highest filled and lowest empty levels of the same cell with nothing added. They can be tail states, and they and the film's own traps can lie on the miscoordinated atoms that a fast quench leaves. U is the level at which a charge gains an electron less that at which it loses one. It is given only at sites where every carrier is on or beside the defect, and the spin on the Be changes in both steps with no bond between anions made or broken, so its mean needn't be the difference of the mean levels. A carrier counts as spread if under about half of it lies in a sphere of 15 atoms' volume. So small a cell can't hold a shallow, hydrogen-like state. A state with no unpaired electron is spin-restricted. Each method has its own state of each charge, which is the lowest that it found, except that one with a spread carrier has to be 0.7 eV lower to count, and one with a carrier trapped elsewhere 0.5 eV. Charges that weren't tried can be lower, as the film itself can trap further carriers. A bond is any contact within 0.45 Å of the covalent radii's sum that no third atom bridges at over 80°. Formation energies have the Fermi level at the method's own valence edge, and exchange atoms with hcp Be and double hcp La. They leave out what the glass itself gained, where undoing the defect shows a gain. If the Be held all the change, its formal valence would be the charge plus 3. An atom's spin or share is that in its Voronoi cell.", "charges_tried": ["0", "−1"], "site": "2 of 6", "place_angstrom": [4.99, 11.0, 5.89], "bonds_of_the_La_that_was_there_in_r2scan": "O at 2.35, O at 2.37, O at 2.40, O at 2.42, O at 2.44, O at 2.48 Å", "the_host_cells_atoms_by_number_of_bonds_in_r2scan": {"La": {"5": 3, "6": 22, "7": 17}, "O": {"3": 2, "4": 45, "5": 16}}, "structure_before_relaxing_made_from_the_r2scan_host": {"lattice_angstrom": [[12.335, 0.01, 0.877], [-0.002, 11.913, -0.196], [0.878, -0.191, 12.396]], "positions_angstrom": {"La1": [11.72, 5.11, 2.46], "La2": [-0.55, 11.29, 6.89], "La3": [0.9, 1.71, 1.1], "La4": [11.91, 8.24, 10.0], "La5": [2.47, 1.95, 6.88], "La6": [9.35, 4.81, 5.57], "La7": [5.28, 7.83, 4.28], "La8": [2.35, 6.82, 10.93], "La9": [1.89, 8.21, 2.51], "La10": [5.73, 7.85, 12.79], "La11": [8.53, 6.84, 8.87], "La12": [2.26, 8.27, 6.53], "La13": [7.99, 1.18, 5.45], "La14": [11.58, 1.24, 11.37], "La15": [8.39, 9.95, 6.96], "La16": [6.01, 4.24, 5.28], "La17": [12.45, 4.73, 8.74], "La18": [10.78, 10.87, 4.15], "La19": [6.68, 4.96, 1.93], "La20": [8.9, 7.6, 3.57], "La21": [12.09, 2.6, 5.4], "La22": [7.6, 1.67, 12.26], "La23": [9.28, 2.29, 2.24], "La24": [8.81, 10.61, 10.52], "La25": [4.78, 1.64, 3.23], "La26": [5.71, 0.94, 9.25], "La27": [4.18, 5.23, 8.03], "La28": [11.47, 10.15, 0.89], "La29": [1.86, 11.37, 3.78], "La30": [7.36, 10.86, 2.18], "La31": [6.46, 4.61, 10.71], "La32": [4.02, 11.33, 0.02], "La33": [5.31, 8.68, 8.92], "La34": [8.42, 8.11, 0.33], "La35": [2.36, 10.85, 9.66], "La36": [3.16, 4.82, 1.18], "La37": [2.68, 2.66, 10.33], "La38": [10.42, 4.86, 11.69], "La39": [9.26, 2.66, 8.71], "La40": [11.43, 7.8, 6.16], "La41": [2.6, 4.99, 4.57], "O42": [13.7, 0.99, 9.83], "O43": [10.68, 9.62, 11.58], "O44": [9.04, 0.3, 3.48], "O45": [5.75, 0.48, 1.49], "O46": [4.12, 3.51, 6.28], "O47": [9.9, 0.02, 6.37], "O48": [3.83, 12.54, 10.68], "O49": [4.22, 10.81, 8.15], "O50": [10.41, 9.34, 8.23], "O51": [6.82, 8.51, 2.63], "O52": [7.16, 2.91, 3.63], "O53": [9.44, 6.22, 1.58], "O54": [1.07, 9.84, 7.94], "O55": [4.53, 5.93, 11.65], "O56": [6.68, -0.18, 10.95], "O57": [13.6, 3.72, 6.82], "O58": [6.92, 11.98, 7.09], "O59": [12.28, 0.83, 3.84], "O60": [8.77, 4.7, 9.81], "O61": [4.46, 9.42, 14.0], "O62": [2.85, 0.79, 2.04], "O63": [1.49, 7.08, 4.57], "O64": [8.97, 3.46, 13.06], "O65": [13.6, 8.9, 11.7], "O66": [9.36, 6.72, 6.78], "O67": [0.82, 0.82, 5.74], "O68": [2.44, 3.52, 12.39], "O69": [7.61, 9.08, 9.07], "O70": [3.99, 6.8, 2.36], "O71": [4.2, 6.32, 5.82], "O72": [7.81, 3.28, 6.62], "O73": [9.55, 9.46, 2.18], "O74": [2.21, 4.11, 8.59], "O75": [9.97, 7.04, 10.69], "O76": [10.15, 0.45, 9.63], "O77": [0.04, 12.14, -0.8], "O78": [4.74, 3.26, 9.47], "O79": [6.17, 6.3, 8.95], "O80": [8.75, 0.69, 0.34], "O81": [6.63, 6.41, 0.06], "O82": [4.5, 4.07, 3.35], "O83": [7.11, 6.02, 4.21], "O84": [11.06, 3.02, 0.91], "O85": [7.36, 2.37, 10.06], "O86": [0.24, 6.95, 7.19], "O87": [5.2, 3.7, 0.49], "O88": [6.73, 9.67, 0.01], "O89": [1.15, 6.62, 0.94], "O90": [3.41, 9.48, 4.81], "O91": [10.41, 3.51, 3.92], "O92": [3.61, 9.33, -1.38], "O93": [6.29, -0.03, 4.3], "O94": [11.18, 3.22, 10.17], "O95": [3.25, 7.37, 8.6], "O96": [12.62, 5.98, 11.01], "O97": [12.51, -1.95, 6.03], "O98": [9.59, 9.13, 5.15], "O99": [1.11, 3.88, 2.87], "O100": [6.24, 9.04, 6.2], "O101": [10.73, 3.74, 7.1], "O102": [12.7, 9.93, 2.89], "O103": [10.87, 6.38, 4.28], "O104": [3.54, 0.73, 5.07], "Be105": [4.99, 11.0, 5.89]}}, "gap_in_hse06_ev": 4.82, "gap_in_r2scan_ev": 3.8, "levels": [{"charges": "0/−1", "above_valence_edge_in_hse06_ev": 0.61, "below_conduction_edge_in_hse06_ev": 4.21, "above_valence_edge_in_r2scan_ev": -0.03, "notes_on_hse06": ["Here the spin changes on the atoms beside the Be, and hardly on the Be itself."]}], "vertical_levels": [{"from_charge": "0", "to_charge": "−1", "above_valence_edge_in_hse06_ev": 2.21, "below_conduction_edge_in_hse06_ev": 2.61}], "states_in_hse06": [{"charge": "0", "unpaired_electrons": 1, "carriers": "on or beside the defect", "lowest_of_the_charges_tried_at_fermi_levels": "below 0.61 eV", "formation_energy_in_r2scan_ev": 5.41, "bonds_of_the_added_Be": "O at 1.56, O at 1.56, O at 1.61 Å", "atoms_with_most_spin": [{"atom": "O49", "spin": 0.83, "from_the_added_atom_angstrom": 3.1, "bonds": "La at 2.46, La at 2.54, La at 2.73 Å"}, {"atom": "O48", "spin": 0.15, "from_the_added_atom_angstrom": 5.3, "bonds": "La at 2.44, La at 2.44, La at 2.44, La at 2.54 Å"}], "other_minima": [{"uncorrected_energy_over_this_in_hse06_ev": -0.41, "unpaired_electrons": 1, "carriers": "some trapped elsewhere in the film"}, {"uncorrected_energy_over_this_in_hse06_ev": -0.21, "unpaired_electrons": 1, "carriers": "some trapped elsewhere in the film"}, {"uncorrected_energy_over_this_in_hse06_ev": 0.22, "unpaired_electrons": 1}], "unpaired_electrons_tried_in_either_method": [1], "starts": {"HSE06": 4, "r²SCAN": 9}, "largest_force_ev_per_angstrom": 0.028, "relaxed_positions_of_atoms_that_moved_over_0.15_angstrom": {"La5": [2.67, 1.8, 6.81], "La7": [5.16, 8.13, 4.25], "La8": [2.25, 6.64, 10.77], "La10": [5.65, 7.82, 12.55], "La12": [2.19, 8.3, 6.4], "La19": [6.54, 5.07, 1.88], "La26": [5.86, 0.98, 9.13], "La27": [4.2, 5.36, 7.96], "La32": [4.14, 11.33, -0.07], "La33": [5.28, 8.81, 8.7], "La37": [2.82, 2.65, 10.23], "La38": [10.31, 4.99, 11.7], "O48": [3.97, 12.45, 10.42], "O49": [4.12, 11.22, 8.14], "O50": [10.33, 9.51, 8.41], "O52": [7.01, 2.68, 3.76], "O55": [4.45, 5.87, 11.53], "O56": [6.82, -0.09, 10.91], "O57": [13.71, 3.69, 6.97], "O58": [6.81, 11.8, 6.9], "O61": [4.44, 9.35, 13.73], "O63": [1.37, 6.98, 4.47], "O64": [8.94, 3.54, 13.21], "O68": [2.63, 3.22, 12.36], "O70": [4.04, 6.8, 2.2], "O71": [4.15, 6.48, 5.73], "O74": [2.3, 4.63, 9.05], "O75": [9.87, 7.16, 10.7], "O78": [4.81, 3.22, 9.27], "O80": [8.82, 0.85, 0.35], "O83": [7.22, 5.92, 4.17], "O84": [11.12, 2.98, 1.11], "O89": [1.12, 6.46, 0.85], "O90": [3.11, 9.28, 4.43], "O91": [10.37, 3.45, 4.07], "O92": [3.7, 9.48, -1.61], "O93": [6.32, -0.43, 4.53], "O95": [3.27, 7.52, 8.44], "O96": [12.42, 6.05, 10.95], "O100": [6.0, 9.4, 6.16], "Be105": [6.09, 10.91, 5.77]}}, {"charge": "−1", "unpaired_electrons": 0, "lowest_of_the_charges_tried_at_fermi_levels": "above 0.61 eV", "formation_energy_in_r2scan_ev": 5.38, "correction_included_in_hse06_ev": 0.25, "bonds_of_the_added_Be": "O at 1.55, O at 1.56, O at 1.61 Å", "unpaired_electrons_tried_in_either_method": [0], "starts": {"HSE06": 1, "r²SCAN": 9}, "largest_force_ev_per_angstrom": 0.013, "relaxed_positions_of_atoms_that_moved_over_0.15_angstrom": {"La1": [11.88, 4.9, 2.51], "La3": [1.15, 1.34, 1.1], "La5": [2.74, 1.9, 6.94], "La7": [5.17, 8.12, 4.25], "La8": [2.25, 6.69, 10.82], "La10": [5.57, 7.75, 12.63], "La17": [12.57, 4.77, 8.85], "La21": [12.29, 2.6, 5.49], "La25": [4.87, 1.58, 3.35], "La26": [5.83, 0.89, 9.03], "La27": [4.2, 5.41, 8.02], "La28": [11.4, 10.02, 0.88], "La29": [2.05, 11.37, 4.0], "La32": [4.17, 11.25, 0.08], "La33": [5.24, 8.95, 8.84], "La34": [8.24, 8.15, 0.29], "La35": [2.32, 10.92, 9.8], "La37": [2.8, 2.74, 10.44], "O42": [13.85, 1.21, 10.06], "O46": [4.2, 3.7, 6.33], "O48": [3.5, 12.49, 11.32], "O49": [4.22, 11.07, 8.5], "O50": [10.33, 9.48, 8.38], "O52": [7.21, 2.8, 3.73], "O53": [9.03, 6.25, 1.55], "O55": [4.4, 5.74, 11.53], "O57": [13.78, 3.73, 7.03], "O58": [6.88, 11.85, 6.83], "O59": [12.49, 0.75, 4.01], "O61": [4.46, 9.3, 13.91], "O62": [3.02, 0.62, 2.22], "O67": [0.95, 0.84, 5.93], "O68": [2.36, 3.29, 12.62], "O71": [4.18, 6.54, 5.82], "O74": [2.31, 4.65, 9.11], "O77": [-0.21, 12.08, -0.68], "O78": [4.72, 3.02, 9.29], "O81": [6.49, 6.4, -0.04], "O84": [10.85, 3.31, 0.85], "O90": [3.16, 9.31, 4.57], "O91": [10.52, 3.36, 3.98], "O93": [6.37, -0.25, 4.46], "O95": [3.3, 7.56, 8.51], "O96": [12.42, 6.07, 11.02], "O99": [1.21, 3.95, 3.05], "O100": [6.22, 9.46, 5.95], "O104": [3.62, 0.87, 5.15], "Be105": [6.19, 10.98, 5.67]}}]}